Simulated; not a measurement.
{"formula": "WPd2Cu", "space_group": "R3m", "property": "Bader charges", "method": {"name": "r²SCAN, with Bader's analysis of the density", "program": "our DFT code", "known_error": "In our tests on over 100 crystals, our DFT code's and VASP's mean charges of an element differed by 0.01 e in the median, and by about 0.3 e at most, in perchlorates, where our DFT code's match a calculation with all the electrons."}, "notes": ["A Bader charge is not an oxidation state: in a salt it's usually smaller, and in an alloy it also counts how the atoms share the space.", "Our own script averages the atoms' charges, and gives any maximum of the density on a bond between two like atoms of a non-metal or metalloid to those atoms.", "Electrons between the atoms, as in an electride, count as an atom's unless the density has a maximum there.", "The values leave out spin–orbit coupling."], "values": {"mean_charges_e": {"W": 0.57, "Pd": -0.35, "Cu": 0.14}, "mean_basin_volumes_Å3": {"W": 14.4, "Pd": 15.4, "Cu": 12.4}}, "structure": {"cell": {"a": 2.777, "c": 25.896}, "sites": [["W", "3a", 0, 0, 0], ["Pd", "3a", 0, 0, 0.2485], ["Pd", "3a", 0, 0, 0.4188], ["Cu", "3a", 0, 0, 0.8335]], "relaxed_in": "r²SCAN", "starting_structure": "a calculated one from the Alexandria database"}, "ground_state": {"method": "r²SCAN", "program": "our DFT code", "energy_above_hull_meV_per_atom": 132, "magnetic_order": "none"}, "run_times": {"this_property": ["Our DFT code, r²SCAN single point with Bader charges (4 atoms, 4,563 k-points): 1.7 min on 4 vCPUs (Intel Xeon)."]}}